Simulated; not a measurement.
{"material": "amorphous Ta₅₆Ti₃₇Sc₇ oxide", "nominal_atomic_percent": {"O": 69.18, "Sc": 2.16, "Ta": 17.26, "Ti": 11.4}, "how_its_cells_were_made": "The learned potential PET-MAD-S 1.6 cooled 6 melts of about 103 atoms (starting temperature 4000 to 4500 K) at 87 to 98 K/ps, with its pressure corrected to DFT's, to 45% of their starting temperature, and then to 300 K in a few ps. VASP, in r²SCAN+rVV10 without spin, then relaxed each glass's atoms and volume at 0 K. Springs kept the hot anions from pairing. So fast a quench leaves more disorder than a real glass has, and the composition may really crystallise or unmix.", "cell": "Number 5 of 6. One cell's values scatter about the glass's.", "atoms_in_the_cell": {"O": 72, "Sc": 2, "Ta": 18, "Ti": 12}, "structure": {"method": "A learned potential's quench, last relaxed in r²SCAN+rVV10 by our DFT code.", "cubic_cell_side_angstrom": 11.059, "positions_angstrom": {"O": [[10.66, 9.9, 10.63], [1.08, 7.95, 9.25], [2.1, 10.12, 0.94], [5.52, 8.38, 0.45], [3.11, 8.36, 10.76], [9.78, 1.68, 0.19], [4.92, 6.42, 9.78], [3.53, 4.26, 3.49], [4.73, 10.94, 0.71], [8.33, 8.39, 4.67], [1.58, 5.81, 2.43], [5.35, 10.75, 5.15], [4.02, 2.68, 7.81], [3.21, 7.99, 2.58], [7.99, 10.6, 3.57], [0.91, 5.93, 7.26], [2.5, 6.59, 4.94], [8.13, 0.45, 9.2], [7.49, 9.95, 6.46], [3.99, 2.39, 1.67], [8.55, 2.27, 5.19], [9.25, 2.98, 8.92], [8.7, 6.04, 2.96], [10.49, 6.7, 0.73], [4.38, 10.3, 7.82], [7.46, 5.84, 5.45], [0.3, 2.27, 6.45], [10.82, 2.86, 3.78], [8.06, 10.61, 0.65], [9.1, 8.64, 2.19], [10.35, 5.1, 5.07], [10.68, 7.64, 4.24], [5.76, 8.06, 5.63], [1.66, 0.87, 4.28], [9.58, 9.23, 8.32], [4.59, 5.38, 6.66], [7.08, 6.3, 0.64], [1.22, 1.68, 1.62], [3.41, 10.66, 2.97], [4.3, 5.68, 1.19], [10.1, 10.17, 5.36], [6.72, 1.79, 0.4], [8.78, 4.1, 6.84], [1.89, 5.69, 10.65], [2.06, 10.53, 8.99], [6.55, 1.45, 6.91], [5.0, 3.66, 10.31], [5.34, 0.99, 9.3], [8.44, 8.06, 10.71], [10.51, 0.18, 2.6], [2.28, 3.92, 5.9], [5.14, 6.29, 3.77], [5.66, 9.21, 2.91], [6.1, 3.97, 2.08], [9.91, 5.84, 8.97], [8.59, 2.12, 2.44], [3.84, 1.92, 4.69], [6.9, 9.2, 9.26], [6.55, 4.02, 7.88], [3.2, 7.46, 7.81], [2.83, 9.44, 5.32], [5.98, 3.58, 4.86], [7.66, 4.05, 10.42], [3.06, 1.58, 10.2], [0.86, 8.44, 6.54], [3.01, 5.0, 8.52], [2.65, 0.74, 6.7], [10.74, 3.96, 1.16], [9.52, 7.27, 6.65], [5.94, 1.28, 2.99], [0.85, 9.43, 3.37], [7.31, 6.37, 8.88]], "Sc": [[2.59, 9.29, 7.38], [6.39, 10.76, 8.0]], "Ta": [[1.42, 8.14, 4.78], [3.58, 0.9, 8.5], [8.33, 2.09, 10.23], [8.34, 4.8, 8.71], [6.55, 9.42, 4.53], [10.11, 3.25, 5.5], [4.84, 2.94, 3.36], [7.47, 0.71, 2.12], [4.72, 1.68, 0.11], [8.81, 9.83, 10.1], [1.48, 0.03, 2.52], [3.5, 6.07, 2.8], [7.1, 3.01, 6.24], [10.51, 2.29, 1.97], [9.12, 6.49, 4.79], [4.18, 9.22, 1.4], [8.79, 7.06, 1.36], [3.07, 6.79, 9.6]], "Ti": [[2.0, 2.1, 5.65], [9.11, 9.18, 6.53], [9.88, 9.66, 3.62], [3.64, 0.0, 4.74], [10.88, 7.09, 8.01], [2.62, 5.49, 6.64], [6.56, 7.59, 10.1], [0.72, 5.45, 0.93], [4.69, 4.2, 8.48], [5.91, 4.81, 0.58], [5.69, 6.26, 5.46], [1.38, 9.49, 10.33]]}}, "density": {"method": "The volume that VASP's r²SCAN+rVV10 gave after the learned potential's quench.", "known_error": "It was 4% from the measured density (root mean square) in 45 oxide glasses and dense films.", "g_per_cm3": 6.23}, "thermal_conductivity": {"method": "Calculated by the harmonic theory of Allen and Feldman, in r²SCAN+rVV10 without spin, by our plane-wave PAW DFT code. That relaxed the cell's atoms again at its volume, to 0.003 eV/Å, and found its force constants by perturbation theory, at 500 eV and Γ. They were interpolated to 4×4×4 wavevectors, with the long-ranged forces of the Born charges. A mode's diffusivity sums its couplings to the others by the heat flux, and we gave that sum's delta function a Gaussian's standard deviation of 1.1 meV, which is four spacings of the lower half of the modes. The modes have Bose–Einstein statistics, and the structure is frozen at every temperature. Anharmonicity, the long free paths of sound waves, any electrons' heat and a film's interfaces are left out.", "known_error": "It usually reads low, and it failed its check on films. For about 55 bulk oxide glasses at room temperature, it gave a median 0.8 of the measured value, and 0.65 to 1.1 for eight in ten. About a quarter of those were measured as diffusivities, which we multiplied by our own heat capacities. For 19 oxide and nitride films the median was 0.8 too, but that range was 0.5 to 1.6, and it predicted the changes between one laboratory's films no better than assuming none. In–Zn and In–Ga–Zn oxides read 0.45 to 0.75, and no oxide of Hf or Zr could be checked. Other temperatures are nearly unchecked, and the cold values can be much lower still, as Si₃N₄'s was at 100 K.", "cautions": ["Some of these results are doubtful; see the notes after them."], "at_300_k_w_per_m_k": 0.798, "along_x_y_and_z_at_300_k_w_per_m_k": [0.782, 0.828, 0.784], "by_temperature_w_per_m_k": {"100 K": 0.386, "150 K": 0.54, "200 K": 0.653, "250 K": 0.737, "300 K": 0.798, "400 K": 0.879, "500 K": 0.926, "600 K": 0.955}, "notes_on_the_results": {"cautions": ["In this cell, some interpolated modes away from Γ are imaginary, and are left out."]}}, "dielectric_response": {"method": "Perturbation theory in r²SCAN+rVV10 by our DFT code, on a shifted 2×2×2 mesh, with the ions' part from the harmonic modes at Γ. One soft mode can dominate that part in a cell.", "known_error": "These weren't themselves checked against measurements. In 356 oxide cells both constants were a median 2% above those of a method in VASP, whose static constant erred by about 25% against measured oxides. That one was 1.6 to 1.8 times too high for five of nine films with much La or Zr, and only 0.4 to 0.6 of the four highest measured constants, those of Nb₂O₅, SrTa₂O₆, LaLuO₃ and a bismuth borate.", "electronic_dielectric_constant": 4.69, "static_dielectric_constant": 23.9, "mean_born_charges_e": {"O": -2.59, "Sc": 4.26, "Ta": 6.41, "Ti": 5.23}}, "run_times": ["r²SCAN+rVV10 relaxation, perturbation theory with a field and Allen–Feldman sums in our DFT code (104 atoms): 602 s on 16 vCPUs (AMD EPYC)."]}